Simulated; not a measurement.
{"property": "XPS core-level shifts at a defect", "host": "Hf₀.₅Zr₀.₅O₂ in hafnia's polar orthorhombic form, with Hf and Zr in alternate (001) planes", "formula": "HfZrO4", "space_group": "Pc", "defect": "C on a site of O next to an interstitial H", "symbol": "C_O–H_i(+3)", "charge": 3, "series": ["Core-level shifts of C in Hf₀.₅Zr₀.₅O₂ in hafnia's polar orthorhombic form, with Hf and Zr in alternate (001) planes", "Core-level shifts of the host's atoms around a guest on a site of O next to an interstitial H in Hf₀.₅Zr₀.₅O₂ in hafnia's polar orthorhombic form, with Hf and Zr in alternate (001) planes"], "method": "Every value is calculated by DFT, and not measured, in the plane-wave PAW program VASP 6.6.1. The cell has 144 sites, on a lattice from r²SCAN in our DFT code, with one mean-value k-point, a cutoff of 410 eV and the PAW files C, H, Hf_sv_GW, O and Zr_sv. The start is the lowest state of this charge in an earlier search of many sites, shapes and spins, in r²SCAN and HSE06. Its relaxation is in the meta-GGA r²SCAN, as a closed shell. That state's bonds, charges and core levels are used to choose at most three atoms, within 5.5 Å of the defect. On that structure, r²SCAN, the screened hybrid HSE06 and the GGA PBEsol give each one's binding energy as the difference of two total energies (ΔSCF), without and with a whole core hole. Its electron leaves the cell, the valence electrons relax, and the atoms and the other core electrons are held. The hole has no spin, and there is no spin–orbit coupling. Such an energy holds a constant of the PAW file, so only its shift is given, from a reference in the same supercell. Our own code aligns each cell with the perfect one by its far atoms' core levels, and takes out the potential of a charged defect's images, as Kumagai and Oba's point charges (Phys. Rev. B 89, 195205) in the crystal's calculated static permittivity. Bader charges are from critic2, with the smooth valence density summed in the whole density's basins, so they can differ from all-electron ones. The warm-ups start from neutral atoms' density, which in a charged cell draws a harmless warning from VASP's mixer (BRMIX).", "definitions": "A positive shift is to a higher binding energy. It's that between two peaks of one sample, with one Fermi level, in the limit of few defects. A defect that moves the Fermi level also moves all the peaks together, which isn't counted. A charged defect's own potential is counted, with no screening by free carriers or by a nearby defect of the other sign. The initial-state part is from the Kohn–Sham core level in the ground state, and the screening part is the rest, which is negative where the electrons screen the hole better than at the reference. The final state is the one that an SCF with a closed shell reached, and there are no satellites, widths or intensities. Few atoms lie beside a dilute defect, so a shift doesn't show that its peak could be seen. A small v is a vacancy.", "lab_check": "This method missed its lab check, whose mark was a mean miss of 25%. On 36 shifts of a host's atom with one or two known bonds changed, r²SCAN's mean miss was 0.63 eV, or 56% of the measured shifts' mean size (59% in HSE06 and 52% in PBEsol). Of the 34 that were measured at 0.3 eV or more, it gave 33 the right sign and 1 almost no shift, but it gave the smaller shift of Si–H in silicon the wrong sign. All are lines of O, C, Si, Ge or As, so no metal's line was checked, and none was measured at a lone defect in a bulk crystal. They are of the same bond at a surface, at an interface or in a film, where its strain, screening and charge differ. Our shift was too large in 13 of the 14 where our defect was charged (mostly O–H), and too small in 15 of the 22 where it was neutral. On 6 shifts between two forms of a guest, mostly in heavily doped or implanted samples, r²SCAN's mean miss was 2.55 eV (89%), with every sign right. Most of that miss is from two shifts in SiO₂ between forms of opposite charge, which it made about 2.5 times too large.", "known_error": "In our tests in r²SCAN, a cell about twice as large moved 35 shifts at 16 charged defects by a mean 0.02 eV (1.5% of their mean size) and at most 0.08, and 12 shifts at 6 neutral ones by a mean 0.04 eV (6%) and at most 0.15, at a deep defect in silicon. A cutoff of 600 eV with harder PAW files for the light elements moved 20 shifts by a mean 0.01 eV (0.7%). Like atoms' core levels in the perfect cells differ by up to 0.04 eV, and mostly by under 0.01, so a shift of under 0.1 eV means little. Searching 61 defects again, with three times the random moves, found a lower state at 7 of their 183 stable charges (4%).", "notes": ["H has no core level."], "lines": [{"line": "C 1s", "atom": "C1", "which": "the defect's own C", "neighbours_in_r²SCAN": "1 H at 1.09 Å, 2 O at 1.45 to 1.46 Å, 1 Hf at 2.22 Å and 2 Zr at 2.54 to 2.65 Å", "Bader_charge_in_r²SCAN_e": 0.42, "against": "the line of C_O(-2) in the same crystal", "shift_eV": {"r²SCAN": 7.39, "HSE06": 7.49, "PBEsol": 6.85}, "agreement_between_methods": "The three methods agree on the sign. They span 0.64 eV, or 9% of their mean size.", "parts_in_r²SCAN_eV": {"initial_state": 6.4, "screening": 0.99}, "alignment_and_images_included_in_r²SCAN_eV": 0.7, "reference_sites_in_r²SCAN": [{"neighbours": "2 Hf at 2.09 to 2.15 Å, 2 Zr at 2.10 to 2.13 Å and 3 O at 2.63 to 2.64 Å", "Bader_charge_e": -1.77}]}, {"line": "Zr 3d", "atom": "Zr8", "which": "the Zr whose bonds the defect changes most, or one of several such, which is on or near a site of its own, 2.3 Å from the nearest part of the defect", "neighbours_in_r²SCAN": "6 O at 2.01 to 2.28 Å, 1 H at 2.42 Å and 1 C at 2.54 Å", "Bader_charge_in_r²SCAN_e": 2.63, "against": "the line of Zr in the perfect crystal", "shift_eV": {"r²SCAN": 0.87, "HSE06": 0.92, "PBEsol": 0.82}, "agreement_between_methods": "The three methods agree on the sign. They span 0.10 eV, or 11% of their mean size.", "parts_in_r²SCAN_eV": {"initial_state": 0.93, "screening": -0.06}, "alignment_and_images_included_in_r²SCAN_eV": 0.43, "reference_sites_in_r²SCAN": [{"neighbours": "7 O at 2.04 to 2.26 Å", "Bader_charge_e": 2.67}]}, {"line": "O 1s", "atom": "O3", "which": "the O whose bonds the defect changes most, or one of several such, which is on or near a site of its own, 1.4 Å from the nearest part of the defect", "neighbours_in_r²SCAN": "1 C at 1.45 Å, 2 Zr at 2.20 to 2.28 Å and 1 Hf at 2.36 Å", "Bader_charge_in_r²SCAN_e": -1.25, "against": "the line of O on the same kind of site in the perfect crystal", "shift_eV": {"r²SCAN": 2.69, "HSE06": 2.76, "PBEsol": 2.6}, "shift_from_the_mean_line_of_all_its_sites_eV": {"r²SCAN": 2.47, "HSE06": 2.52, "PBEsol": 2.37}, "agreement_between_methods": "The three methods agree on the sign. They span 0.16 eV, or 6% of their mean size.", "parts_in_r²SCAN_eV": {"initial_state": 2.37, "screening": 0.32}, "alignment_and_images_included_in_r²SCAN_eV": 0.43, "reference_sites_in_r²SCAN": [{"share": 0.25, "neighbours": "2 Hf at 2.12 to 2.24 Å and 2 Zr at 2.15 to 2.26 Å", "Bader_charge_e": -1.34, "shift_from_the_mean_eV": 0.21}, {"share": 0.25, "neighbours": "2 Hf at 2.13 to 2.25 Å and 2 Zr at 2.13 to 2.26 Å", "Bader_charge_e": -1.34, "shift_from_the_mean_eV": 0.23}, {"share": 0.25, "neighbours": "2 Hf at 2.04 to 2.13 Å and 1 Zr at 2.17 Å", "Bader_charge_e": -1.32, "shift_from_the_mean_eV": -0.22}, {"is_this_atom's": true, "share": 0.25, "neighbours": "2 Zr at 2.04 to 2.16 Å and 1 Hf at 2.13 Å", "Bader_charge_e": -1.32, "shift_from_the_mean_eV": -0.22}]}], "structure_in_r²SCAN": {"shape": "One C lies between the sites, with 1 H at 1.09 Å, 2 O at 1.45 to 1.46 Å, 1 Hf at 2.22 Å and 2 Zr at 2.54 to 2.65 Å. One H lies between the sites, with 1 C at 1.09 Å, 4 O at 2.04 to 2.24 Å, 1 Zr at 2.42 Å and 1 Hf at 2.44 Å. A 3-fold site of O is empty, 1.32 Å from the C and 1.37 Å from the H. Those two atoms are 1.09 Å apart. The empty site of O is of kind 4 of 4, which has 2 Zr at 2.04 to 2.16 Å and 1 Hf at 2.13 Å in the perfect crystal.", "largest_force_eV_per_Å": 0.03, "triplet_above_the_closed_shell_at_this_structure_and_k_point_eV": 3.84, "nearest_and_most_shifted_atoms": {"columns": "atom, x, y and z (Å from the defect's middle), Bader charge (e), and initial-state shift (eV; C 1s, Hf 4f, O 1s and Zr 3d) from its own site in the perfect crystal, or for one of the defect's own atoms from its reference", "rows": ["C1 -0.542 -0.091 -0.375 +0.42 +6.40", "H2 -0.172 -0.201 0.649 -0.04 –", "O3 -1.669 0.812 -0.295 -1.25 +2.37", "O4 -1.091 -1.405 -0.712 -1.22 +2.21", "O5 -0.723 1.031 2.295 -1.31 +0.46", "Hf6 0.237 -0.705 -2.363 +2.55 +0.08", "O7 -1.414 -1.695 1.774 -1.34 +0.37", "Zr8 -0.106 2.216 0.594 +2.63 +0.93", "Zr9 2.641 -0.757 0.492 +2.64 +0.36", "O10 1.455 -1.845 -0.862 -1.35 +0.55", "Hf11 0.181 -0.688 3.012 +2.67 +0.50", "O12 1.809 0.435 2.056 -1.34 +0.61", "O13 1.265 -2.028 1.732 -1.34 +0.49", "O14 3.257 0.970 -0.337 -1.32 +0.43", "Zr15 -2.926 -0.777 0.567 +2.66 +0.49", "O16 -0.728 0.992 -2.885 -1.30 +0.39", "Zr17 -0.090 -3.107 0.528 +2.68 +0.61", "O18 1.255 3.087 1.788 -1.31 +0.66", "O19 -1.361 3.402 1.725 -1.31 +0.79", "O20 -4.065 -2.074 1.758 -1.33 +0.62"]}, "references": {"C_O(-2)": "One C lies on a 4-fold site of O, with 2 Hf at 2.09 to 2.15 Å, 2 Zr at 2.10 to 2.13 Å and 3 O at 2.63 to 2.64 Å. The site of O that holds C is of kind 1 of 4, which has 2 Hf at 2.12 to 2.24 Å and 2 Zr at 2.15 to 2.26 Å in the perfect crystal."}, "primitive_cell_Å": ["0.0000 5.0511 0.0000", "-0.0077 0.0000 5.0781", "5.2654 0.0000 -0.0080"], "supercell_matrix": [[-2, 1, -1], [1, -2, -1], [-1, -2, 1]], "nearest_image_Å": 12.5}, "run_times": ["r²SCAN relaxation in VASP, with core levels and a triplet's single point, 2 runs (144 to 145 atoms): 744 to 993 s each on 16 vCPUs (AMD EPYC).", "r²SCAN relaxation of the perfect cell in VASP, with core levels (144 atoms): 748 s on 16 vCPUs (AMD EPYC).", "r²SCAN single point in VASP, and its Bader charges in critic2, 3 runs (144 to 145 atoms): 231 to 341 s each on 16 vCPUs (AMD EPYC, Intel Xeon).", "r²SCAN single points without a core hole and with each, in VASP, from a semilocal warm-up, 4 runs (144 to 145 atoms): 470 to 1,071 s each on 16 vCPUs (AMD EPYC, Intel Xeon).", "HSE06 single point without a core hole, in VASP, from a semilocal warm-up, 3 runs (144 to 145 atoms): 1,276 to 1,640 s each on 16 vCPUs (AMD EPYC).", "HSE06 single point with a core hole, in VASP, from a semilocal warm-up, 9 runs (144 to 145 atoms): 953 to 1,742 s each on 16 vCPUs (AMD EPYC, Intel Xeon).", "PBEsol single points without a core hole and with each, in VASP, from a semilocal warm-up, 4 runs (144 to 145 atoms): 320 to 596 s each on 16 vCPUs (AMD EPYC, Intel Xeon).", "PBEsol single point without a core hole, in VASP, from a semilocal warm-up (144 atoms): 122 s on 16 vCPUs (AMD EPYC)."]}